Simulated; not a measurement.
{"material": "amorphous Si₂₇Al₂₁Te₅₂ oxide", "nominal_atomic_percent": {"Al": 7.25, "O": 65.46, "Si": 9.33, "Te": 17.96}, "how_its_cells_were_made": "The learned potential PET-MAD-S 1.6 cooled 6 melts of about 100 atoms (starting temperature 3400 to 4300 K) at 74 to 94 K/ps, with its pressure corrected to DFT's, to 45% of their starting temperature, and then to 300 K in a few ps. VASP, in r²SCAN+rVV10 without spin, then relaxed each glass's atoms and volume at 0 K. Springs kept the hot anions from pairing. So fast a quench leaves more disorder than a real glass has, and the composition may really crystallise or unmix.", "cells": 6, "density": {"method": "The volume that VASP's r²SCAN+rVV10 gave after the learned potential's quench.", "known_error": "It was 4% from the measured density (root mean square) in 45 oxide glasses and dense films.", "g_per_cm3": 4.2}, "thermal_conductivity": {"method": "Calculated by the harmonic theory of Allen and Feldman, in r²SCAN+rVV10 without spin, by our plane-wave PAW DFT code. That relaxed each cell's atoms again at its volume, to 0.003 eV/Å, and found its force constants by perturbation theory, at 500 eV and Γ. They were interpolated to 4×4×4 wavevectors, with the long-ranged forces of the Born charges. A mode's diffusivity sums its couplings to the others by the heat flux, and we gave that sum's delta function a Gaussian's standard deviation of 1.1 to 1.2 meV, which is four spacings of the lower half of the modes. The modes have Bose–Einstein statistics, and the structure is frozen at every temperature. Anharmonicity, the long free paths of sound waves, any electrons' heat and a film's interfaces are left out.", "known_error": "It usually reads low, and it failed its check on films. For about 55 bulk oxide glasses at room temperature, it gave a median 0.8 of the measured value, and 0.65 to 1.1 for eight in ten. About a quarter of those were measured as diffusivities, which we multiplied by our own heat capacities. For 19 oxide and nitride films the median was 0.8 too, but that range was 0.5 to 1.6, and it predicted the changes between one laboratory's films no better than assuming none. In–Zn and In–Ga–Zn oxides read 0.45 to 0.75, and no oxide of Hf or Zr could be checked. Other temperatures are nearly unchecked, and the cold values can be much lower still, as Si₃N₄'s was at 100 K.", "numerical_tests": "In tests on three to fourteen oxide cells each, other k-points, a higher cutoff or HSE06 moved the value at 300 K by under 2%. Twice the atoms moved Al₂O₃'s by 2%, and SiO₂'s by −1 ± 8%. VASP's force constants, with our own sum, agreed within 3% in two cells.", "cautions": ["Some of these results are doubtful; see the notes after them."], "at_300_k_w_per_m_k": 0.533, "its_standard_error_over_the_cells": 0.01, "by_cell_at_300_k_w_per_m_k": {"1": 0.509, "2": 0.542, "3": 0.553, "4": 0.587, "5": 0.521, "6": 0.483}, "thermal_diffusivity_at_300_k_mm2_per_s": 0.275, "by_temperature_w_per_m_k": {"100 K": 0.303, "150 K": 0.394, "200 K": 0.456, "250 K": 0.5, "300 K": 0.533, "400 K": 0.575, "500 K": 0.6, "600 K": 0.616}, "notes_on_the_results": {"cautions": ["In cells 3 and 4, some interpolated modes away from Γ are imaginary, and are left out."]}}, "minimum_thermal_conductivity": {"method": "Cahill and Pohl's formula, for comparison, with the speeds of sound from Voigt's averages of VASP's r²SCAN+rVV10 elastic constants. For those a learned potential proposed how the ions follow a strain.", "known_error": "For about 75 oxides and nitrides, the value at 300 K was a median 1.0 times the measured one, and 0.7 to 1.6 for eight in ten. Such cells' Young's moduli average about a fifth under the measured ones, so the speeds are probably a tenth low.", "longitudinal_and_transverse_speeds_km_per_s": [3.79, 2.22], "at_300_k_w_per_m_k": 0.71, "at_high_temperature_w_per_m_k": 0.75}, "thermodynamics": {"method": "Our harmonic sums over the same r²SCAN+rVV10 modes of our DFT code, at constant volume.", "known_error": "They weren't checked against measurements. They leave out anharmonicity, expansion, the glass transition and the configurational entropy.", "heat_capacity_j_per_g_k": {"100 K": 0.201, "150 K": 0.29, "200 K": 0.361, "250 K": 0.417, "300 K": 0.461, "400 K": 0.523, "500 K": 0.561, "600 K": 0.586}, "vibrational_entropy_at_300_k_j_per_k_and_mole_of_atoms": 19.6, "zero_point_energy_mev_per_atom": 79.1}, "vibrations": {"method": "Our sums over the same harmonic r²SCAN+rVV10 modes and Allen–Feldman diffusivities of our DFT code, with the cells pooled. A participation ratio is 1 where all atoms share a mode's energy equally.", "known_error": "They weren't checked against measurements. In four cells of various glasses, VASP's wavenumbers agreed within about 5 cm⁻¹ (root mean square). So small a cell describes the lowest band poorly, and overstates a localised mode's participation ratio.", "columns": ["per cent of the modes", "their mean diffusivity in mm²/s", "per cent of the conductivity at 300 K", "their mean participation ratio at Γ", "per cent of the infrared intensity at Γ, by the Born charges of every cell"], "by_wavenumber_per_cm": {"0 to 100": [11.9, 0.474, 28.9, 0.26, 0.9], "100 to 200": [15.8, 0.314, 24.6, 0.37, 3.2], "200 to 300": [15.0, 0.278, 19.2, 0.38, 7.6], "300 to 400": [12.5, 0.238, 12.3, 0.36, 8.9], "400 to 500": [9.4, 0.16, 5.4, 0.26, 8.4], "500 to 600": [8.2, 0.122, 3.0, 0.18, 10.5], "600 to 700": [6.9, 0.153, 2.6, 0.18, 13.4], "700 to 800": [6.4, 0.149, 1.9, 0.14, 11.7], "800 to 900": [4.9, 0.123, 0.9, 0.09, 12.7], "900 to 1000": [4.3, 0.131, 0.7, 0.09, 10.8], "1000 to 1100": [3.3, 0.117, 0.3, 0.06, 8.1], "1100 to 1200": [1.4, 0.06, 0.1, 0.03, 3.6], "1200 to 1300": [0.1, 0.027, 0.0, 0.02, 0.3]}}, "dielectric_response": {"method": "Perturbation theory in r²SCAN+rVV10 by our DFT code, on a shifted 2×2×2 mesh, with the ions' part from the harmonic modes at Γ. One soft mode can dominate that part in a cell, so these are medians over every cell.", "known_error": "These weren't themselves checked against measurements. In 356 oxide cells both constants were a median 2% above those of a method in VASP, whose static constant erred by about 25% against measured oxides. That one was 1.6 to 1.8 times too high for five of nine films with much La or Zr, and only 0.4 to 0.6 of the four highest measured constants, those of Nb₂O₅, SrTa₂O₆, LaLuO₃ and a bismuth borate.", "electronic_dielectric_constant": 3.37, "static_dielectric_constant": 10.3, "mean_born_charges_e": {"Al": 2.97, "O": -1.87, "Si": 3.52, "Te": 3.84}}, "run_times": ["r²SCAN+rVV10 relaxation, perturbation theory with a field and Allen–Feldman sums in our DFT code, 6 runs (99 to 101 atoms): 528 to 734 s each on 16 vCPUs (AMD EPYC)."]}